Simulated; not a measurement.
{"formula": "BaClF", "space_group": "P4/nmm", "property": "infrared spectrum", "method": {"name": "r²SCAN, from the harmonic vibrations at Γ and the Born charges", "program": "dft", "known_error": "In our tests of r²SCAN on 200 measured infrared and Raman lines of 41 crystals, half of the frequencies were within 1.6% and nine in ten within 7%, soft ones worst, but no intensity was compared with a measurement."}, "notes": ["By symmetry, the optical modes are 2A1g + B1g + 3Eg, seen in Raman spectra alone; and 2A2u + 2Eu, seen in infrared spectra alone.", "Only a few kinds of bond are examined in naming a mode's motion, so it may also stretch others.", "The lines are at their harmonic, transverse frequencies. Stability away from Γ wasn't calculated. Intensities are areas, averaged over directions and for a mole of the formula as it's written. A relative one has the largest as 100, and is null where symmetry forbids the line. Brackets give the direction of the field that is absorbed. Only the main shares of the kinetic energy are given.", "The remaining notes are on the crystal's structure and ground state.", "The gap of a halide in r²SCAN is typically 25 to 35% too narrow, by our tests."], "structure": {"origin_choice": 2, "cell": {"a": 4.405, "c": 7.24}, "sites": [["Ba", "2c", 0.25, 0.25, 0.2039], ["Cl", "2c", 0.25, 0.25, 0.6495], ["F", "2a", 0.75, 0.25, 0]], "relaxed_in": "r²SCAN", "starting_structure": "a measured one from the Crystallography Open Database"}, "values": {"infrared_active_lines": 4, "strongest_line_cm-1": 206, "its_intensity_km_per_mol": 243, "total_intensity_km_per_mol": 587, "highest_polar_longitudinal_frequency_cm-1": 337, "lines": [{"frequency_cm-1": 82, "symmetry": "Eg", "relative_intensity": null, "raman_active": true, "kinetic_energy": "Ba 91%"}, {"frequency_cm-1": 122, "symmetry": "Eu (⊥ c)", "relative_intensity": 60, "raman_active": false, "kinetic_energy": "Cl 81%, Ba 19%"}, {"frequency_cm-1": 130, "symmetry": "A1g", "relative_intensity": null, "raman_active": true, "kinetic_energy": "Ba 93%"}, {"frequency_cm-1": 132, "symmetry": "A2u (∥ c)", "relative_intensity": 45, "raman_active": false, "kinetic_energy": "Cl 73%, Ba 25%"}, {"frequency_cm-1": 141, "symmetry": "Eg", "relative_intensity": null, "raman_active": true, "kinetic_energy": "Cl 92%"}, {"frequency_cm-1": 162, "symmetry": "A1g", "relative_intensity": null, "raman_active": true, "kinetic_energy": "Cl 93%"}, {"frequency_cm-1": 206, "symmetry": "Eu (⊥ c)", "relative_intensity": 100, "raman_active": false, "kinetic_energy": "F 90%", "motion": "stretches Ba–F"}, {"frequency_cm-1": 215, "symmetry": "B1g", "relative_intensity": null, "raman_active": true, "kinetic_energy": "F 100%", "motion": "stretches Ba–F"}, {"frequency_cm-1": 247, "symmetry": "Eg", "relative_intensity": null, "raman_active": true, "kinetic_energy": "F 98%", "motion": "stretches Ba–F"}, {"frequency_cm-1": 284, "symmetry": "A2u (∥ c)", "relative_intensity": 36, "raman_active": false, "kinetic_energy": "F 87%", "motion": "stretches Ba–F"}]}, "ground_state": {"method": "r²SCAN", "program": "dft", "energy_above_hull_meV_per_atom": 0, "magnetic_order": "none"}, "notes_on_the_results": {"notes": ["The Born charges, as means over directions and each element's atoms, are 2.66 for Ba, −1.25 for Cl and −1.41 for F."]}, "run_times": {"this_property": ["r²SCAN DFPT Γ-point phonons, permittivity and Born charges with their ground state (6 atoms, 64 k-points, further k-points of its own for the field's response): 35 s on 4 vCPUs (Intel Xeon)."]}}